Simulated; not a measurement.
{"formula": "Li2ZnSn", "space_group": "Fm-3m", "property": "electron–phonon coupling and superconductivity", "method": {"name": "An attempt at harmonic phonons and their coupling to the electrons by linear response in PBEsol, with spin–orbit coupling", "program": "dft", "known_error": "In our tests on 11 heavy superconductors it gave 0.4 to 3.4 times the measured transition temperatures, and typically 0.8 times."}, "notes": ["The second relaxation has no spin–orbit coupling.", "It's in PBEsol since we don't run r²SCAN's linear response with spin–orbit coupling.", "The remaining notes are on the crystal's structure and ground state.", "A real form can lie above another if it is made at high pressure or temperature. DFT can also misrank two forms, as r²SCAN puts rutile above anatase, and hcp Co above bcc."], "caution": "The crystal's structure or ground state is in some doubt; see the notes after the results.", "values": {"electron_phonon_coupling_lambda": null, "superconducting_temperature_K": null}, "structure": {"cell": {"a": 6.444}, "sites": [["Li", "8c", 0.25, 0.25, 0.25], ["Zn", "4a", 0, 0, 0], ["Sn", "4b", 0.5, 0.5, 0.5]], "relaxed_in": "r²SCAN", "starting_structure": "a calculated one from the Materials Project"}, "ground_state": {"method": "r²SCAN", "program": "dft", "energy_above_hull_meV_per_atom": 112, "magnetic_order": "none"}, "notes_on_the_results": {"notes": ["No value is given. In PBEsol it has an imaginary harmonic phonon, of 4.3i meV at q = (1, 0, 0) in the reciprocal axes of the cell that is given. The crystal may distort, or be held by its atoms' own motion, or the functional may be wrong. A mode this small can also come from too few k-points. Over the two modes of that frequency, Li has 46% of the atoms' mean square displacement, Zn 33% and Sn 21%. Of the mean square motion between Li and its nearest neighbours (Sn and Zn), nearly all is across the bonds. There were 2 runs, in which the phonons' mesh, the k-points and the Fermi surface's mesh stood for supercells of the following widths. At 14, 41 and 118 Å, a calculated phonon was imaginary, at 1.1i meV. At 18, 54 and 136 Å, a calculated phonon was imaginary, at 4.3i meV. For the linear response, the crystal was first relaxed again in PBEsol, where its volume is 2.4% smaller.", "The remaining notes are on the crystal's structure and ground state.", "Another structure of this formula, one from the Materials Project in space group F-43m, lies 101 meV per atom below the crystal."]}, "run_times": {"this_property": ["PBEsol single point (4 atoms, 5×5×5 k-mesh): 3 s on 4 vCPUs (Intel Xeon).", "PBEsol relaxation, 2 runs (4 atoms, 4 steps): 4 s (8×8×8 k-mesh) and 7 s (15×15×15 k-mesh) on 4 vCPUs (Intel Xeon).", "PBEsol+SOC DFPT electron–phonon coupling with its ground state, Boltzmann resistivity and Eliashberg equations, completed despite an imaginary phonon (4 atoms, 9×9×9 k-mesh, 3×3×3 q-mesh, 26×26×26 fine k- and q-mesh): 8.6 min on 60 vCPUs (Intel Xeon).", "PBEsol+SOC DFPT electron–phonon coupling with its ground state, Boltzmann resistivity and Eliashberg equations, stopped early after an imaginary phonon (4 atoms, 12×12×12 k-mesh, 4×4×4 q-mesh): 3.5 min on 60 vCPUs (Intel Xeon).", "Together these used 12 vCPU-hours."]}}